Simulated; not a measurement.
{"series": "Reduction of Sn(IV) with 3 × chloride, at a net charge of q, to Sn(II), with a proton for each electron", "what_changes": "the net charge q, by protons", "about": "These values are gathered from the members' own records, and the series may have further members that aren't given here. A pair of members is compared in the methods that have both. The methods disagree on it if two put it in opposite orders, each by more than any stated margin, and it's otherwise too close to tell if one is within that margin. Signs are counted likewise. A percentage is null where the mean size is within the margin. Agreement between methods doesn't show that they're right.", "quantities": [{"quantity": "standard potential against the hydrogen electrode, in V, with 12 outer waters", "methods_and_checks": ["Single points in def2-TZVPD and SMD water, with any CCSD(T) in a local approximation (DLPNO) and near its basis limit, on B3LYP-D4's structures and vibrations of the lowest forms that a learned potential proposed, at 25 °C. Any CCSD(T) has ωB97M-V's outer waters. All methods share their arrangements, which scatter by about 6 kJ/mol a solute, so small differences between members may be chance. Against 76 potentials that were measured, or follow from measured constants, ωB97M-V's values with 12 outer waters were 0.20 V off on average (34% of their mean size), with a mean error of +0.12. The other methods' average misses were: PBE0-D3(BJ) 0.19, r²SCAN-D4 0.31, CCSD(T) 0.08 (on 12). Between like-charged cases that differ only in the ion or the ligand, the 104 changes were off by 35% of their measured mean size, and 96% of the 83 of 0.2 V or more had the right sign. Within one oxidation state, the 46 changes were off by 14% of their measured mean size, and 100% of the 35 of 0.2 V or more had the right sign. The check of ωB97M-V, whose marks were 0.3 V, 50% and 85%, was passed."], "members": [{"member": "q = −1", "note": "[SnCl₃(OH)₂(H₂O)]⁻ + 2 H⁺ + 2 e⁻ ⇌ [SnCl₃]⁻ + 3 H₂O.", "ωB97M-V": 0.23, "PBE0-D3(BJ)": 0.36, "r²SCAN-D4": 0.15, "CCSD(T)": 0.22}, {"member": "q = −2", "note": "[SnCl₃(OH)₃]²⁻ + 2 H⁺ + 2 e⁻ ⇌ [SnCl₃(OH)]²⁻ + 2 H₂O. Its record lists a doubt.", "ωB97M-V": 0.18, "PBE0-D3(BJ)": 0.3, "r²SCAN-D4": 0.11, "CCSD(T)": 0.15}], "agreement": {"margin": 0.05, "all methods": {"on_each_member's_sign": {"agree": 2, "disagree": 0}, "on_each_pair's_order": {"agree": 0, "disagree": 0, "too_close_to_tell": 1}}, "PBE0-D3(BJ) against ωB97M-V": {"on_each_member's_sign": {"agree": 2, "disagree": 0}, "on_each_pair's_order": {"agree": 0, "disagree": 0, "too_close_to_tell": 1}, "mean_difference": 0.125, "mean_absolute_difference_as_percent_of_the_mean_size": 61.0, "mean_absolute_difference_in_changes_between_members_as_percent_of_their_mean_size": 20.0}, "r²SCAN-D4 against ωB97M-V": {"on_each_member's_sign": {"agree": 2, "disagree": 0}, "on_each_pair's_order": {"agree": 0, "disagree": 0, "too_close_to_tell": 1}, "mean_difference": -0.075, "mean_absolute_difference_as_percent_of_the_mean_size": 36.6, "mean_absolute_difference_in_changes_between_members_as_percent_of_their_mean_size": 20.0}, "CCSD(T) against ωB97M-V": {"on_each_member's_sign": {"agree": 2, "disagree": 0}, "on_each_pair's_order": {"agree": 0, "disagree": 0, "too_close_to_tell": 1}, "mean_difference": -0.02, "mean_absolute_difference_as_percent_of_the_mean_size": 9.8, "mean_absolute_difference_in_changes_between_members_as_percent_of_their_mean_size": 40.0}}}, {"quantity": "standard potential against the hydrogen electrode, in V, with no outer waters", "methods_and_checks": ["Single points in def2-TZVPD and SMD water, with any CCSD(T) in a local approximation (DLPNO) and near its basis limit, on B3LYP-D4's structures and vibrations of the lowest forms that a learned potential proposed, at 25 °C. Each species' form was chosen by ωB97M-V, allowing for outer waters, and so needn't be its lowest without them, or in another method. Against 76 potentials that were measured, or follow from measured constants, ωB97M-V's values with no outer waters were 0.47 V off on average (83% of their mean size), with a mean error of +0.43. The other methods' average misses were: PBE0-D3(BJ) 0.36, r²SCAN-D4 0.27, LC-ωPBE-D3(BJ) 0.44, CCSD(T) 0.29 (on 12). Between like-charged cases that differ only in the ion or the ligand, the 104 changes were off by 29% of their measured mean size, and 99% of the 83 of 0.2 V or more had the right sign. Within one oxidation state, the 46 changes were off by 18% of their measured mean size, and 100% of the 35 of 0.2 V or more had the right sign. The check of ωB97M-V, whose marks were 0.3 V, 50% and 85%, was missed."], "members": [{"member": "q = −1", "note": "[SnCl₃(OH)₂(H₂O)]⁻ + 2 H⁺ + 2 e⁻ ⇌ [SnCl₃]⁻ + 3 H₂O.", "ωB97M-V": 0.47, "PBE0-D3(BJ)": 0.56, "r²SCAN-D4": 0.38, "LC-ωPBE-D3(BJ)": 0.39, "CCSD(T)": 0.47}, {"member": "q = −2", "note": "[SnCl₃(OH)₃]²⁻ + 2 H⁺ + 2 e⁻ ⇌ [SnCl₃(OH)]²⁻ + 2 H₂O. Its record lists a doubt.", "ωB97M-V": 0.24, "PBE0-D3(BJ)": 0.31, "r²SCAN-D4": 0.15, "LC-ωPBE-D3(BJ)": 0.14, "CCSD(T)": 0.21}], "agreement": {"margin": 0.05, "all methods": {"on_each_member's_sign": {"agree": 2, "disagree": 0}, "on_each_pair's_order": {"agree": 1, "disagree": 0}}, "PBE0-D3(BJ) against ωB97M-V": {"on_each_member's_sign": {"agree": 2, "disagree": 0}, "on_each_pair's_order": {"agree": 1, "disagree": 0}, "mean_difference": 0.08, "mean_absolute_difference_as_percent_of_the_mean_size": 22.5, "mean_absolute_difference_in_changes_between_members_as_percent_of_their_mean_size": 8.7}, "r²SCAN-D4 against ωB97M-V": {"on_each_member's_sign": {"agree": 2, "disagree": 0}, "on_each_pair's_order": {"agree": 1, "disagree": 0}, "mean_difference": -0.09, "mean_absolute_difference_as_percent_of_the_mean_size": 25.4, "mean_absolute_difference_in_changes_between_members_as_percent_of_their_mean_size": 0.0}, "LC-ωPBE-D3(BJ) against ωB97M-V": {"on_each_member's_sign": {"agree": 2, "disagree": 0}, "on_each_pair's_order": {"agree": 1, "disagree": 0}, "mean_difference": -0.09, "mean_absolute_difference_as_percent_of_the_mean_size": 25.4, "mean_absolute_difference_in_changes_between_members_as_percent_of_their_mean_size": 8.7}, "CCSD(T) against ωB97M-V": {"on_each_member's_sign": {"agree": 2, "disagree": 0}, "on_each_pair's_order": {"agree": 1, "disagree": 0}, "mean_difference": -0.015, "mean_absolute_difference_as_percent_of_the_mean_size": 4.2, "mean_absolute_difference_in_changes_between_members_as_percent_of_their_mean_size": 13.0}}}]}